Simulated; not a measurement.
{"formula": "Ca(OH)2", "space_group": "P-3m1", "property": "relaxed structure and ground state", "method": {"name": "BLYP", "program": "dft", "in_general": "The crystal is relaxed with density functional theory in a plane-wave PAW code, using BLYP, a GGA functional, with spin. DFT starts from a learned potential's guess (PET-MAD or PET-OMat) where that lies near the starting structure, and from the starting structure too where the guess goes far. A few collinear magnetic orders are tried wherever a moment survives, and the relaxation keeps the starting symmetry unless such an order lowers it. All this is at 0 K, for perfectly ordered crystals, without zero-point energy, spin–orbit coupling, a Hubbard U or long-range dispersion forces."}, "values": {"volume_Å3_per_atom": 12.06, "density_g_per_cm3": 2.04, "formation_energy_eV_per_atom": -1.938, "band_gap_eV": 4.0, "least_direct_gap_eV": 4.0, "magnetic_order": "none"}, "structure": {"cell": {"a": 3.656, "c": 5.211}, "sites": [["Ca", "1a", 0, 0, 0], ["O", "2d", "1/3", "2/3", 0.2205], ["H", "2d", "1/3", "2/3", 0.4064]], "relaxed_in": "BLYP", "starting_structure": "a measured one from the Crystallography Open Database", "before_relaxation": {"space_group": "P-3m1", "cell": {"a": 3.589, "c": 4.911}, "sites": [["Ca", "1a", 0, 0, 0], ["O", "2d", "1/3", "2/3", 0.2341], ["H", "2d", "1/3", "2/3", 0.4285]]}}, "measured": ["Measured at an unlisted temperature: a = 3.589 Å and c = 4.911 Å (Acta Crystallographica B 49, 812, 1993; COD 1001769). The relaxed volume is 10.1% larger. In the measured cell, the relaxed fractional coordinates put every atom within 0.11 Å of its measured place."], "notes_on_the_results": {"notes": ["Relaxed Ca(OH)₂: space group P-3m1, 5 atoms in the primitive cell, 12.06 Å³ per atom, 2.04 g/cm³", "Neighbours: Ca has 6 O at 2.40 Å [CaO₆ octahedron, angles 81 to 99°]. O has 1 H at 0.97 Å and 3 Ca at 2.40 Å. H has 1 O at 0.97 Å, and faces 3 O at 2.87 Å (O–H···O 133°, beyond van der Waals contact). The shortest Ca–Ca distance is 3.66 Å.", "The strongest bonds, judged by their lengths, form layers, and the shortest contact between those is H–H at 2.33 Å. Between atoms other than H it is O–O at 3.60 Å.", "Formation energy: −1.938 eV per atom, from fcc Ca (space group Fm-3m), O₂ molecules and H₂ molecules.", "Magnetism: no moments survive from a start with parallel spins.", "Band gap (BLYP): 4.00 eV, direct, at Γ."]}, "run_times": {"this_calculation": ["BLYP single point (5 atoms, 240 k-points, spin-polarised): 2 s on 4 vCPUs (Intel Xeon).", "BLYP relaxation, 3 runs (5 atoms): from 2 s (240 k-points, 2 steps) to 7 s (240 k-points, 13 steps) on 4 vCPUs (Intel Xeon), summing to 12 s.", "BLYP single point with band energies, 4 runs (5 atoms, 240 k-points): from 1 s (bands at 15 k-points) to 2 s (bands at 117 k-points) on 4 vCPUs (Intel Xeon), summing to 5 s.", "Together these used 76 vCPU-seconds."]}}